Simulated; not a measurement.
{"formula": "TmCd", "space_group": "Pm-3m", "property": "sound speeds, the Debye temperature, and rough estimates of the thermal conductivity", "method": {"name": "Christoffel's equation for sound, starting from the crystal as relaxed in revPBE", "program": "dft", "run_in": "revPBE", "by_quantity": ["Debye temperature, longitudinal speed of sound, transverse speed of sound: revPBE, from the elastic constants"], "in_general": "The elastic constants, from strained cells in the ground state's own method, give the speeds and the Debye temperature. Cahill's model gives the conductivity of a glass, and Slack's formula a rough one for the crystal, with no scattering calculated and the anharmonicity guessed from Poisson's ratio. In our test on 51 measured crystals, with r²SCAN's elastic constants, Slack's was typically off by a factor of 2.6, either way. The ground state's own program gives the stresses. Our own scripts fit the elastic constants to them, and apply the published formulas.", "caveats": ["Our PAW files hold the 4f electrons of Tm in the core, as those of a trivalent ion, so its 4f moments and levels are left out unless a method treats that shell by name."]}, "structure": {"cell": {"a": 3.731}, "sites": [["Tm", "1a", 0, 0, 0], ["Cd", "1b", 0.5, 0.5, 0.5]], "relaxed_in": "revPBE", "starting_structure": "a measured one from the Crystallography Open Database"}, "values": {"longitudinal_sound_speed_of_a_polycrystal_in_km/s": 3.21, "shear_sound_speed_of_a_polycrystal_in_km/s": 1.74, "Debye_mean_of_the_sound_speeds_in_km/s": 1.9, "highest_sound_speed_in_any_direction_in_km/s": 3.56, "lowest_sound_speed_in_any_direction_in_km/s": 1.23, "acoustic_impedance_of_a_polycrystal_in_MRayl": 28.9, "Debye_temperature_from_the_elastic_constants_in_K": 191, "least_lattice_thermal_conductivity_at_300_K_by_Cahill's_model_in_W/(m_K)": 0.41, "lattice_thermal_conductivity_at_300_K_by_Slack's_formula_in_W/(m_K)": null}, "notes_on_the_results": {"notes": ["Sound, from the elastic constants by the DFT code's revPBE: in a polycrystal 3.21 km/s lengthwise and 1.74 in shear, from a bulk modulus of 56.2 GPa, a shear modulus of 27.3 GPa and a density of 8.99 g/cm³. Its acoustic impedance is 28.9 MRayl.", "The three waves' speeds in km/s are 2.88, 2.19 and 2.19 along a. Over all directions they range from 1.23 to 3.56.", "Debye temperature: 191 K, from a mean speed of 1.90 km/s, which is over the single crystal's directions and weights the slowest waves most.", "Cahill's model gives 0.41 W/(m K) at 300 K for the conductivity that its lattice would have as a glass, which is roughly the least that it could have.", "In revPBE it is a metal, whose electrons carry and scatter heat, so Slack's estimate is left out."]}, "run_times": {"this_calculation": ["revPBE relaxation in a fixed cell for the elastic constants, 2 runs (2 atoms, 22×22×22 k-mesh, 1 step): 5 to 7 s each on 16 vCPUs."]}}